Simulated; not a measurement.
{"formula": "K3Ce3PuO8", "space_group": "R-3m", "property": "effective masses", "method": {"name": "r²SCAN+U without spin–orbit coupling or phonons, as the bare bands' conductivity masses, averaged over each edge's carriers at 300 K", "program": "The DFT code and BoltzTraP2 26.3.1"}, "notes": ["A carrier's mass is the harmonic mean over directions.", "The distance to the next band is the least at one k-point, among the states within 0.1 eV of the edge.", "The masses are averaged over magnetic domains.", "The moments are held in their order, which a real crystal may have lost at 300 K. Another order, even of nearly the same energy, can halve or double a heavy mass.", "Values are capped at 50 mₑ. A heavier mass is only rough, and the interpolation's noise can make it far too light.", "These masses can depend strongly on the U, and with the same U two codes differed by a quarter in one of our tests. Real carriers in such a crystal may hop as small polarons, which are left out.", "In reality an actinide's 5f bands are much changed by spin–orbit coupling and by correlation, which are left out, so the figures for any edge that is made of them are only a rough guide.", "The remaining notes are on the crystal's structure and ground state.", "A partly filled 5f shell has several states in r²SCAN, and a calculation can end in one that is up to 0.1 eV per atom above the lowest, with another gap and another ranking of the magnetic orders.", "r²SCAN puts the filled 5f levels of plutonium too high and the empty ones too low, so the real gap may be much wider than r²SCAN's, as it was by 1.5 to 2 eV in our tests of three dioxides.", "r²SCAN+U can choose the wrong magnetic order, or give one to a crystal that really has none."], "caution": "Some of these results are doubtful; see the notes after them.", "structure": {"cell": {"a": 7.251, "c": 18.755}, "sites": [["K", "9d", 0.5, 0, 0.5], ["Ce", "9e", 0.5, 0, 0], ["Pu", "3a", 0, 0, 0], ["O", "6c", 0, 0, 0.2704], ["O", "18h", 0.1563, 0.8437, 0.0592]], "relaxed_in": "r²SCAN+U (U = 1 eV on Ce)", "starting_structure": "a calculated one from the Alexandria database"}, "values": {"electron_mass_mₑ": "over 50", "electron_masses_by_direction_mₑ": {"in the ab plane": "over 50", "along c": 45}, "electron_density_of_states_mass_mₑ": 16, "effective_density_of_conduction_states_at_300_K_per_cm3": 1.6e+21, "distance_to_the_next_conduction_band_of_its_spin_eV": 0.13, "hole_mass_mₑ": "over 50", "hole_masses_by_direction_mₑ": {"in the ab plane": "over 50", "along c": "over 50"}, "hole_density_of_states_mass_mₑ": 27, "effective_density_of_valence_states_at_300_K_per_cm3": 3.4e+21, "distance_to_the_next_valence_band_of_its_spin_eV": 0.02}, "ground_state": {"method": "r²SCAN+U", "program": "dft", "energy_above_hull_meV_per_atom": 36, "magnetic_order": "antiferromagnetic"}, "notes_on_the_results": {"notes": ["Electrons: 130 mₑ in the ab plane and 45.2 along c, with a harmonic mean of 80. Their density-of-states mass, with all bands and valleys, is 15.7 mₑ. At the edge's own wavevector, the next band of its spin lies 0.36 eV higher. Among the states within 0.1 eV of the edge, that vertical distance falls to about 0.13 eV.", "Holes: 520 mₑ in the ab plane and 820 along c, with a harmonic mean of 590. Their density-of-states mass, with all bands and valleys, is 26.5 mₑ. At the edge's own wavevector, the next band of its spin lies 0.03 eV lower. Among the states within 0.1 eV of the edge, that vertical distance falls to about 0.02 eV.", "The gap of these bands, 0.21 eV, is well under HSE06's, 1.97, so their edges may be other states than the real ones, or have other shapes.", "The conduction band may be cerium's 4f, which r²SCAN misplaces.", "The magnetic cell is twice as large as the crystal's primitive cell. That folds the bands, so the next band can be the same one, brought from another wavevector.", "The remaining notes are on the crystal's structure and ground state.", "The ground state's moments on plutonium are the spins alone, without the orbital moments that spin–orbit coupling brings. The real moments on plutonium, and their order, may be quite different, or they may vanish.", "In its magnetic order, a distortion shifts atoms by up to 0.01 Å, which is averaged out in the structure that is given."], "on_the_method": {"known_error": "We have no test on magnets or on bands as narrow as its electrons' and holes', whose masses depend strongly on the functional and the U, and whose real carriers often hop as small polarons."}}, "run_times": {"this_property": ["r²SCAN+U single point with band energies, 4 runs (30 atoms, 100 k-points, spin-polarised): from 13 min (bands at 33 k-points) to 31 min (bands at 320 k-points) on 16 vCPUs (Intel Xeon), summing to 91 min.", "BoltzTraP2, band interpolation and Boltzmann transport (30 atoms, 10 bands, 103 irreducible k-points): 3 s on 4 vCPUs (AMD EPYC).", "Together these used 24 vCPU-hours."]}}